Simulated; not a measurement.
{"formula": "KMgPuBr6", "space_group": "P-31c", "property": "effective masses", "method": {"name": "r²SCAN+rVV10 without spin–orbit coupling or phonons, as the bare bands' conductivity masses, averaged over each edge's carriers at 300 K", "program": "The DFT code and BoltzTraP2 26.3.1"}, "notes": ["A carrier's mass is the harmonic mean over directions.", "The distance to the next band is the least at one k-point, among the states within 0.1 eV of the edge.", "The masses are averaged over magnetic domains.", "A density-of-states mass is that of one band with both spins which would hold as many carriers.", "The moments are held in their order, which a real crystal may have lost at 300 K. Another order, even of nearly the same energy, can halve or double a heavy mass.", "Values are capped at 50 mₑ. A heavier mass is only rough, and the interpolation's noise can make it far too light.", "In reality an actinide's 5f bands are much changed by spin–orbit coupling and by correlation, which are left out, so the figures for any edge that is made of them are only a rough guide.", "The remaining notes are on the crystal's structure and ground state.", "A partly filled 5f shell has several states in r²SCAN, and a calculation can end in one that is up to 0.1 eV per atom above the lowest, with another gap and another ranking of the magnetic orders.", "r²SCAN puts the filled 5f levels of plutonium too high and the empty ones too low, so the real gap may be much wider than r²SCAN's, as it was by 1.5 to 2 eV in our tests of three dioxides.", "With spin–orbit coupling a gap in r²SCAN+rVV10 is usually too narrow, so it needn't be nearer the real one than the gap without.", "r²SCAN+rVV10 can choose the wrong magnetic order, or give one to a crystal that really has none."], "caution": "Some of these results are doubtful; see the notes after them.", "values": {"electron_mass_mₑ": 48, "electron_masses_by_direction_mₑ": {"in the ab plane": 32, "along c": "over 50"}, "electron_density_of_states_mass_mₑ": 12, "effective_density_of_conduction_states_at_300_K_per_cm3": 1e+21, "conduction_bottom_at": "M", "distance_to_the_next_conduction_band_of_its_spin_eV": 0.0, "distance_to_the_conduction_bottom_of_the_other_spin_eV": 1.69, "hole_mass_mₑ": "over 50", "hole_masses_by_direction_mₑ": {"in the ab plane": "over 50", "along c": "over 50"}, "hole_density_of_states_mass_mₑ": 22, "effective_density_of_valence_states_at_300_K_per_cm3": 2.7e+21, "valence_top_at": "L", "distance_to_the_next_valence_band_of_its_spin_eV": 0.0, "distance_to_the_valence_top_of_the_other_spin_eV": 1.77}, "structure": {"cell": {"a": 7.203, "c": 13.642}, "sites": [["K", "2b", 0, 0, 0], ["Mg", "2c", "1/3", "2/3", 0.25], ["Pu", "2d", "2/3", "1/3", 0.25], ["Br", "12i", 0.0208, 0.3775, 0.1348]], "relaxed_in": "r²SCAN+rVV10", "starting_structure": "a calculated one from the Alexandria database"}, "ground_state": {"method": "r²SCAN+rVV10", "program": "dft", "energy_above_hull_meV_per_atom": 45, "magnetic_order": "ferromagnetic", "kind_of_order_is_decided_in_this_method": false}, "notes_on_the_results": {"notes": ["Electrons, whose edge lies at M: 32.4 mₑ in the ab plane and 880 along c, with a harmonic mean of 47.8. Their density-of-states mass, that of one band with both spins which would hold as many carriers as all their valleys do, is 12.0 mₑ. At the edge's own wavevector, the next band of its spin lies 0.01 eV higher. Among the states within 0.1 eV of the edge, that vertical distance falls to zero. The other spin's edge lies about 1.69 eV higher.", "The valence band comes within 0.02 eV of its top at M too.", "Holes, whose edge lies at L: 1500 mₑ in the ab plane and 1400 along c, with a harmonic mean of 1500. Their band comes within 0.02 eV of that edge at M, where the gap counts as direct. Their density-of-states mass, that of one band with both spins which would hold as many carriers as all their valleys do, is 22.5 mₑ. Two bands of one spin meet at the edge, to within 5 meV. The other spin's edge lies about 1.77 eV lower.", "HSE06 puts the valence top at Γ, so the holes' masses may differ from these.", "The gap of these bands, 1.07 eV, is well under HSE06's, 3.41, so their edges may be other states than the real ones, or have other shapes.", "The interpolation failed our checks on a uniform k-mesh of 108 points, so these masses are from one of 256, with any finer points near the band edges.", "The remaining notes are on the crystal's structure and ground state.", "The ground state's moments on plutonium are the spins alone, without the orbital moments that spin–orbit coupling brings. The real moments on plutonium, and their order, may be quite different, or they may vanish.", "The magnetic order is undecided, since the lowest states are too close to rank with confidence.", "A distortion to a lower symmetry strains the crystal by up to 0.2% and shifts atoms by up to 0.02 Å, which is averaged out in the structure that is given."], "on_the_method": {"known_error": "We have no test on magnets or on bands as narrow as its electrons' and holes', whose masses depend strongly on the functional, and whose real carriers often hop as small polarons."}}, "run_times": {"this_property": ["r²SCAN+rVV10 single point with band energies, 9 runs (18 atoms, 60 k-points, spin-polarised): from 1.8 min (bands at 1 k-point) to 7.5 min (bands at 320 k-points) on 16 vCPUs (Intel Xeon), summing to 36 min.", "BoltzTraP2, band interpolation and Boltzmann transport, 2 runs (18 atoms, 10 bands): 2 s (34 irreducible k-points) and 3 s (78 irreducible k-points) on 4 vCPUs.", "Together these used 9.7 vCPU-hours."]}}